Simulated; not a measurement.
{"formula": "Na3H2At", "space_group": "I4/mmm", "property": "refractive index and optical absorption", "method": {"name": "r²SCAN with spin–orbit coupling, by independent particles, with the shift that would give HSE06's gap without the coupling, and without excitons, local fields or phonons", "program": "dft", "known_error": "In our tests it missed 15 measured gaps of compounds of Tl, Pb or Bi by 0.4 eV on average, mostly too low, and eight refractive indices were 4% too high."}, "notes": ["Each transition is smeared by 0.1 eV, which limits how well an onset is placed.", "The onsets rest on HSE06's gap, which is too narrow in such halides, and leave out excitons, which lower a real edge and so take back part of that error. In our tests on five, that gap lay from 1.5 eV under the measured edge of absorption to 0.3 above it.", "The remaining notes are on the crystal's structure and ground state.", "Nearly all the compounds of At from which the hull is built are copies of like elements' compounds, so a missing competing phase is likelier than usual.", "Spin–orbit coupling, left out unless a result names it, is strong in At. In our r²SCAN tests it raised four astatides' formation energies by 0.2 eV per At atom, lowered KAtF₄'s by as much, and narrowed the astatides' gaps by up to 0.9 eV.", "The gap in r²SCAN is typically 20 to 30% too narrow, by our tests.", "With spin–orbit coupling a gap in r²SCAN is usually too narrow, so it needn't be nearer the real one than the gap without."], "structure": {"cell": {"a": 4.582, "c": 12.063}, "sites": [["Na", "2a", 0, 0, 0], ["Na", "4d", 0, 0.5, 0.25], ["H", "4e", 0, 0, 0.1918], ["At", "2b", 0, 0, 0.5]], "relaxed_in": "r²SCAN", "starting_structure": "a guess, made by putting other elements into another crystal's structure, with its cell estimated from like compounds, by learned potentials and a fit to DFT's volumes"}, "values": {"refractive_index_at_long_wavelengths": 1.88, "electronic_permittivity": 3.54, "refractive_index_at_589_nm": 1.96, "refractive_index_at_589_nm_by_polarisation": {"across c": 1.96, "along c": 1.97}, "birefringence_at_long_wavelengths": 0.003, "birefringence_at_589_nm": 0.008, "abbe_number": 15, "onset_of_direct_absorption_at_1_per_μm_eV": 4.07, "onset_above_band_gap_eV": 0.31, "onset_of_direct_absorption_at_10_per_μm_eV": 4.2, "direct_absorption_at_589_nm_per_μm": 0, "efficiency_of_an_ideal_solar_cell_0.5_μm_thick_by_direct_absorption_percent": 0.0}, "ground_state": {"method": "r²SCAN", "program": "dft", "energy_above_hull_meV_per_atom": 27, "magnetic_order": "none"}, "notes_on_the_results": {"notes": ["Every transition is moved up by 0.29 eV, which without the coupling would make the least direct gap 4.47 eV, as in HSE06. The coupling narrows r²SCAN's least direct gap by 0.40 eV, to 3.78 eV, which the shift makes 4.07 eV. It narrows r²SCAN's band gap by 0.42 eV, and the same change turns the 4.18 eV in HSE06 into 3.76 eV.", "Up to 11 eV, the mean ε₂, smoothed by 0.1 eV, has peaks of 6.7 at 6.1 eV and 6.1 at 7.1 eV.", "Without the coupling, by the same functional and shift, absorption would reach 1 per μm at 4.47 eV, which is 0.29 eV above its band gap of 4.18 eV; the index at 589 nm would be 1.93; the Abbe number would be 17.7; a film's efficiency would be 0.0%.", "The remaining notes are on the crystal's structure and ground state.", "The crystal's relaxation began in space group Immm with 6 atoms in the primitive cell, and ended within 0.03 Å of the higher symmetry of space group I4/mmm."]}, "run_times": {"this_property": ["r²SCAN single point, 2 runs (6 atoms): 3 s (75 k-points) and 16 s (288 k-points) on 4 vCPUs (Intel Xeon).", "HSE06 single point with band energies (6 atoms, 48 k-points, bands at 5 k-points): 9 s on 16 vCPUs (Intel Xeon).", "r²SCAN+SOC single point with band energies (6 atoms, 75 k-points, with a search for the band edges over many further k-points): 34 s on 16 vCPUs (Intel Xeon).", "r²SCAN+SOC single point with independent-particle optics (6 atoms, 243 k-points, 15,552-point k-mesh for the optics, 50 empty bands): 15 min on 32 vCPUs (Intel Xeon).", "r²SCAN single point with independent-particle optics (6 atoms, 243 k-points, 15,552-point k-mesh for the optics, 25 empty bands): 2.5 min on 16 vCPUs (Intel Xeon).", "r²SCAN single point with independent-particle optics (6 atoms, 144 k-points, 25 empty bands, k·p interpolation between the k-points): 69 s on 4 vCPUs (Intel Xeon).", "Together these used 8.9 vCPU-hours."]}}